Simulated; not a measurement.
{"material": "amorphous SiO₂/largely crystalline HfO₂ with an oxide layer of 75% C and 25% Lu", "family": "dipole layers between amorphous silica and largely crystalline hafnia", "design": {"dopant": "Lu", "codopant": "C", "share": 75}, "added_cations_1e14_per_cm2": {"C": 5.44, "Lu": 1.81}, "method": "Learned potentials made this structure. NEP89 quenched the two films, and PET-MAD relaxed them, and then, with every mass set to 25 u, melted the middle of the stack at 5000 K, held it at 3200 K for 4.5 ps, cooled it to 1400 K in 9 ps and then to 100 K, and relaxed it. r²SCAN at 500 eV (PAW, Γ point, dipole correction) then relaxed it for up to 12 steps, towards 0.12 eV/Å. Atoms tagged 0 stayed where the potentials put them, and those tagged 2 moved as one body. The undoped stacks' and crystalline oxides' values were calculated beforehand in the DFT code, with the same PAW files. A threshold shift is the vacuum step of a blank, which is the same stack with a layer of HfO₂, less this stack's. In trials with C alone, no chain of bonds joined the silica to the hafnia in 12 of 16 cells. The shift of such a cell is that of two separate faces with the oxide between them, and not of a bonded gate stack. About half of the carbon was free CO₂.", "check_against_measurements": "This method missed its check: for six elements, differences between mean shifts were 0.32 V off, where 0.25 was allowed and predicting no change gives 0.44. That supports a large change's direction, and not its size. The other quantities are unchecked. No measured shift was compared for C. No measured shift was compared for Lu.", "limits": "There is no silicon channel, gate metal or fixed charge, and the layer was put at the interface by hand. The potentials have no explicit long-range electrostatics. PET-MAD's energies favour large dipoles more than r²SCAN's do, so it probably exaggerates differences between layers. The slab's free faces can set its gap. The melt's height is fixed by an assumed volume for each oxide, which the added thickness mostly repeats.", "note": "This is one small glass. Its step scatters from glass to glass by 0.6 to 1.2 V, depending on the layer, so only the mean of many is a prediction. A state's shares are as the DFT code divides it among the atoms, and another division would give other shares.", "zero_of_the_shifts": "The blank only adds HfO₂ to HfO₂, which should shift nothing, yet its vacuum step lies 0.26 ± 0.05 V from that of the stack with no layer, for an unknown cause. So the zero of these shifts is unsure by about that much, and those from the blank were mostly more negative than the measured ones.", "threshold_shift_of_all_cells_V": {"mean": -0.466, "standard_error": 0.112, "cells": 119, "mean_from_the_stack_with_no_layer": -0.196}, "r2SCAN": {"vacuum_step_hafnia_less_silica_eV": -2.532, "slab_gap_eV": 3.231, "highest_filled_state_shares": {"O": 0.97, "Si": 0.03, "Hf": 0.0, "Lu": 0.0, "C": 0.0}, "lowest_empty_state_shares": {"O": 0.38, "Si": 0.0, "Hf": 0.61, "Lu": 0.0, "C": 0.01}, "threshold_shift_V": 0.855, "largest_force_left_eV_per_angstrom": 1.072, "dopants": {"C": {"effective_coordination_number": 2.16, "oxygen_bond_angstrom": 1.183, "share_of_its_oxygens_on_Si": 0.0, "share_of_its_oxygens_on_Hf": 0.23}, "Lu": {"effective_coordination_number": 4.64, "oxygen_bond_angstrom": 2.174, "share_of_its_oxygens_on_Si": 0.25, "share_of_its_oxygens_on_Hf": 0.5}}, "Si_O_Si_bridges": 43, "oxygens_on_one_Si": 10, "O_O_bonds": 0}, "structure_from_the_learned_potentials": {"cell_angstrom": [10.5, 10.5, 30.0], "elements": "O O O O Si O O Si Si Si O O Si O O O O Si Si O O O O O Si Si O Si O O O O O Si Si Si O Si Si Si Si O O O O O O Si O O O O O O O O O O Si Si Si O O Si O O Si O O O Si O O O Hf O O Hf O O O Hf O O Hf O Hf Hf O O O O Hf Hf Hf O O O Hf Hf O O O O O O O Hf Hf Hf Hf O O Hf Hf O O O O Hf O O Hf Hf O Hf O Hf O O O Hf O O O O O O Hf O O O O O O O O O Lu O C O O O C O C C C O O O O Lu C O O", "tags": "01001011111001110110111010011010100000000111001001101010000100000110111021211212122221222112111221122222221111111222111112112112121212122222121111111111111111111111111", "positions_angstrom": [[6.782, 2.084, 7.433], [5.12, 6.001, 9.709], [2.41, 1.189, 8.231], [6.141, 0.869, 5.194], [9.854, 5.448, 14.028], [6.708, 7.78, 6.462], [5.844, 0.211, 12.199], [0.141, 1.983, 10.893], [9.317, 6.078, 9.208], [6.657, 10.354, 13.568], [2.552, 4.641, 11.487], [4.824, 8.987, 5.315], [7.979, 6.825, 6.88], [4.345, 2.316, 11.887], [5.514, 4.528, 11.603], [5.635, 8.678, 10.08], [10.348, 5.186, 8.115], [2.48, 0.395, 9.654], [6.366, 5.719, 10.798], [9.706, 1.882, 7.836], [1.516, 1.186, 10.669], [10.24, 8.907, 16.356], [0.362, 5.162, 12.766], [5.014, 4.557, 7.631], [5.088, 1.071, 11.078], [10.426, 5.354, 6.5], [1.465, 5.712, 6.048], [0.861, 4.894, 11.253], [2.097, 9.361, 9.282], [2.702, 5.34, 8.326], [7.869, 5.583, 9.985], [10.083, 3.88, 5.944], [0.348, 3.546, 10.487], [9.359, 0.531, 8.67], [7.016, 2.098, 5.821], [4.957, 0.007, 5.922], [5.346, 5.989, 5.372], [6.513, 0.741, 8.29], [1.21, 9.049, 7.954], [5.143, 7.518, 5.982], [9.977, 2.309, 6.29], [6.652, 6.773, 12.0], [10.202, 2.075, 12.416], [10.499, 6.093, 10.4], [9.336, 6.486, 6.005], [7.905, 10.429, 8.309], [3.871, 0.253, 10.412], [2.366, 6.455, 7.199], [0.948, 1.643, 5.955], [7.755, 1.04, 13.823], [6.087, 1.267, 9.791], [7.331, 5.355, 7.069], [7.412, 8.915, 13.328], [8.602, 1.874, 5.481], [3.96, 3.53, 9.733], [1.222, 7.476, 7.744], [6.362, 3.542, 5.42], [3.753, 7.246, 6.845], [2.174, 0.802, 6.635], [7.259, 7.285, 13.46], [5.979, 4.816, 6.35], [10.334, 9.829, 8.229], [5.356, 10.391, 7.519], [4.13, 4.898, 8.947], [1.809, 9.721, 6.606], [1.344, 9.233, 12.4], [4.032, 3.811, 11.332], [3.577, 0.885, 5.814], [9.487, 1.084, 10.177], [0.225, 6.124, 15.239], [0.267, 10.466, 16.097], [8.545, 7.534, 8.2], [7.642, 5.524, 22.98], [2.341, 1.199, 21.132], [2.39, 6.643, 23.276], [6.365, 7.004, 14.774], [7.574, 7.639, 19.899], [9.392, 1.392, 23.278], [7.148, 9.267, 17.188], [7.64, 8.05, 22.788], [2.561, 4.723, 17.609], [4.14, 4.059, 24.376], [4.132, 2.803, 22.793], [5.891, 8.016, 24.739], [2.39, 1.394, 23.278], [6.78, 2.196, 18.434], [5.892, 6.642, 23.271], [4.14, 9.308, 24.374], [2.393, 5.209, 24.806], [9.37, 1.699, 21.149], [4.334, 9.054, 17.034], [0.637, 8.05, 22.79], [8.838, 6.045, 19.282], [9.386, 2.019, 14.103], [4.194, 0.505, 20.546], [5.894, 5.208, 24.8], [0.639, 2.8, 22.795], [4.653, 6.911, 18.841], [2.721, 9.592, 18.028], [5.892, 1.392, 23.276], [9.391, 2.764, 24.748], [2.388, 8.016, 24.746], [5.891, 10.456, 24.803], [2.392, 10.458, 24.804], [4.14, 0.277, 22.984], [7.64, 2.8, 22.792], [9.745, 7.866, 18.616], [0.402, 7.028, 16.987], [7.612, 2.352, 20.405], [0.452, 0.58, 20.723], [4.145, 7.718, 20.636], [5.23, 3.796, 18.653], [9.57, 0.701, 16.986], [0.64, 9.305, 24.375], [7.641, 9.304, 24.373], [9.392, 10.455, 24.805], [5.916, 1.57, 21.102], [2.334, 6.919, 21.075], [10.066, 2.757, 18.789], [8.87, 9.663, 18.026], [1.775, 0.105, 16.644], [7.642, 0.275, 22.986], [7.584, 9.196, 20.96], [5.954, 5.531, 19.409], [9.39, 8.013, 24.742], [0.68, 7.96, 20.341], [2.952, 9.33, 20.167], [7.642, 4.058, 24.373], [7.707, 4.367, 20.045], [9.39, 5.207, 24.802], [5.325, 2.535, 16.816], [0.642, 4.056, 24.379], [9.804, 9.394, 21.092], [5.89, 2.767, 24.744], [4.088, 0.658, 18.622], [0.642, 0.273, 22.985], [0.643, 5.522, 22.986], [2.39, 2.767, 24.75], [9.393, 6.641, 23.273], [4.132, 8.052, 22.79], [7.15, 6.064, 17.935], [4.14, 5.526, 22.985], [10.204, 5.484, 18.014], [5.519, 9.39, 20.812], [3.782, 5.358, 13.87], [9.252, 3.99, 14.453], [0.166, 0.606, 14.651], [5.684, 10.346, 14.84], [5.595, 0.275, 16.812], [0.678, 10.092, 19.079], [5.771, 2.858, 17.93], [1.811, 7.741, 18.262], [4.032, 8.112, 11.658], [7.972, 0.171, 19.578], [1.741, 8.856, 13.415], [8.701, 6.52, 13.602], [2.598, 4.288, 18.682], [10.441, 2.915, 17.693], [4.828, 8.406, 10.867], [2.127, 8.463, 14.442], [0.372, 3.082, 16.639], [5.635, 6.408, 21.193], [9.874, 6.568, 20.933], [5.89, 7.531, 16.728], [3.866, 5.891, 14.88], [2.618, 3.851, 19.755], [3.898, 6.408, 15.929]]}, "structure_after_r2SCAN": {"cell_angstrom": [10.5, 10.5, 30.0], "elements": "O O O O Si O O Si Si Si O O Si O O O O Si Si O O O O O Si Si O Si O O O O O Si Si Si O Si Si Si Si O O O O O O Si O O O O O O O O O O Si Si Si O O Si O O Si O O O Si O O O Hf O O Hf O O O Hf O O Hf O Hf Hf O O O O Hf Hf Hf O O O Hf Hf O O O O O O O Hf Hf Hf Hf O O Hf Hf O O O O Hf O O Hf Hf O Hf O Hf O O O Hf O O O O O O Hf O O O O O O O O O Lu O C O O O C O C C C O O O O Lu C O O", "tags": "01001011111001110110111010011010100000000111001001101010000100000110111021211212122221222112111221122222221111111222111112112112121212122222121111111111111111111111111", "positions_angstrom": [[6.782, 2.084, 7.433], [5.128, 5.972, 9.712], [2.41, 1.189, 8.231], [6.141, 0.869, 5.194], [9.763, 5.288, 13.983], [6.708, 7.78, 6.462], [5.768, 0.018, 12.107], [0.189, 1.888, 10.923], [9.324, 6.047, 9.213], [6.603, 10.248, 13.469], [2.567, 4.584, 11.562], [4.824, 8.987, 5.315], [7.979, 6.825, 6.88], [4.39, 2.254, 11.858], [5.519, 4.499, 11.615], [5.585, 8.618, 9.914], [10.348, 5.186, 8.115], [2.5, 0.361, 9.623], [6.372, 5.677, 10.777], [9.706, 1.882, 7.836], [1.561, 1.102, 10.686], [9.861, 8.549, 16.455], [0.323, 5.039, 12.772], [5.014, 4.557, 7.631], [5.102, 1.01, 11.038], [10.426, 5.354, 6.5], [1.465, 5.712, 6.048], [0.869, 4.822, 11.269], [2.107, 9.332, 9.274], [2.702, 5.34, 8.326], [7.874, 5.534, 9.977], [10.083, 3.88, 5.944], [0.364, 3.456, 10.541], [9.359, 0.531, 8.67], [7.016, 2.098, 5.821], [4.957, 0.007, 5.922], [5.346, 5.989, 5.372], [6.513, 0.741, 8.29], [1.21, 9.049, 7.954], [5.143, 7.518, 5.982], [9.977, 2.309, 6.29], [6.638, 6.764, 11.946], [10.365, 1.878, 12.487], [10.507, 6.012, 10.416], [9.336, 6.486, 6.005], [7.905, 10.429, 8.309], [3.912, 0.225, 10.317], [2.366, 6.455, 7.199], [0.948, 1.643, 5.955], [7.626, 1.014, 13.605], [6.131, 1.274, 9.798], [7.331, 5.355, 7.069], [7.418, 8.832, 13.33], [8.602, 1.874, 5.481], [3.946, 3.533, 9.74], [1.222, 7.476, 7.744], [6.362, 3.542, 5.42], [3.753, 7.246, 6.845], [2.174, 0.802, 6.635], [7.234, 7.205, 13.413], [5.979, 4.816, 6.35], [10.334, 9.829, 8.229], [5.356, 10.391, 7.519], [4.13, 4.898, 8.947], [1.809, 9.721, 6.606], [1.038, 8.615, 12.473], [4.047, 3.759, 11.342], [3.577, 0.885, 5.814], [9.503, 1.053, 10.192], [0.118, 5.884, 15.236], [-0.12, 10.125, 16.265], [8.545, 7.534, 8.2], [7.4, 5.282, 22.924], [2.135, 0.901, 21.071], [2.148, 6.401, 23.221], [6.314, 6.867, 14.698], [7.515, 7.798, 19.606], [9.15, 1.149, 23.222], [6.92, 8.958, 17.099], [7.398, 7.808, 22.732], [2.066, 4.601, 17.582], [3.898, 3.817, 24.321], [3.89, 2.56, 22.738], [5.648, 7.773, 24.684], [2.148, 1.152, 23.222], [6.486, 1.891, 18.302], [5.65, 6.399, 23.216], [3.897, 9.066, 24.318], [2.151, 4.967, 24.75], [9.108, 1.538, 21.074], [4.169, 8.761, 16.849], [0.395, 7.807, 22.734], [8.497, 5.83, 19.298], [9.27, 1.882, 14.016], [3.975, 0.219, 20.432], [5.651, 4.965, 24.744], [0.396, 2.558, 22.739], [4.295, 6.553, 18.839], [2.553, 9.214, 17.909], [5.649, 1.15, 23.22], [9.149, 2.522, 24.692], [2.146, 7.774, 24.69], [5.648, 10.214, 24.747], [2.149, 10.216, 24.748], [3.898, 0.035, 22.928], [7.398, 2.557, 22.736], [9.696, 7.502, 18.728], [0.179, 6.669, 17.02], [7.328, 2.065, 20.311], [0.225, 0.438, 20.614], [3.927, 7.445, 20.605], [4.855, 3.391, 18.597], [9.365, 0.33, 17.369], [0.398, 9.063, 24.319], [7.399, 9.062, 24.317], [9.149, 10.212, 24.749], [5.659, 1.306, 21.062], [2.058, 6.749, 21.054], [10.841, 2.048, 18.92], [8.524, 9.17, 18.173], [1.432, -0.238, 16.698], [7.399, 0.033, 22.93], [7.321, 9.078, 20.986], [5.559, 5.132, 19.357], [9.148, 7.771, 24.687], [0.328, 7.779, 20.501], [2.904, 9.027, 19.986], [7.4, 3.816, 24.317], [7.377, 4.091, 19.971], [9.148, 4.965, 24.746], [5.039, 2.275, 16.677], [0.399, 3.814, 24.323], [9.493, 9.285, 21.138], [5.648, 2.525, 24.688], [3.903, 0.372, 18.508], [0.399, 0.031, 22.929], [0.401, 5.28, 22.93], [2.147, 2.524, 24.694], [9.151, 6.398, 23.217], [3.89, 7.81, 22.734], [6.797, 5.836, 18.026], [3.898, 5.284, 22.929], [9.81, 5.151, 18.055], [5.289, 9.123, 20.836], [4.033, 3.865, 14.232], [9.123, 3.842, 14.385], [-0.337, 0.338, 14.865], [5.646, 10.258, 14.752], [5.431, 0.012, 16.725], [0.621, 9.584, 19.287], [5.46, 2.534, 17.819], [1.74, 7.392, 17.93], [3.949, 8.052, 11.462], [7.666, 0.006, 19.578], [1.622, 8.346, 13.43], [8.653, 6.402, 13.565], [2.279, 4.378, 18.713], [10.809, 2.258, 17.761], [4.76, 8.346, 10.684], [2.198, 8.074, 14.403], [0.356, 2.587, 16.657], [5.54, 6.177, 21.088], [9.438, 6.37, 21.028], [5.676, 7.237, 16.615], [4.208, 4.564, 15.13], [2.467, 4.123, 19.834], [4.355, 5.263, 16.066]]}, "run_times": ["melt and quench of 2 cells with the learned potential PET-MAD, 64 runs (167 atoms): 2,391 to 5,762 s each on 4 vCPUs (AMD EPYC, Intel Xeon).", "r²SCAN relaxation, 122 runs (167 atoms): 195 to 1,183 s each on 16 vCPUs (AMD EPYC, Intel Xeon).", "HSE06 single point, 4 runs (167 atoms): 502 to 599 s each on 16 vCPUs (AMD EPYC).", "r²SCAN relaxation (167 atoms): 534 s on 16 vCPUs (AMD EPYC)."]}